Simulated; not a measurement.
{"formula": "La8O3N4", "space_group": "C2/m", "property": "Bader charges", "method": {"name": "r²SCAN, with Bader's analysis of the density", "program": "our DFT code", "known_error": "In our tests on over 100 crystals, our DFT code's and VASP's mean charges of an element differed by 0.01 e in the median, and by about 0.3 e at most, in perchlorates, where our DFT code's match a calculation with all the electrons."}, "notes": ["Sites are numbered by element in the order of the structure's list, and are given only where an element's atoms differ by 0.05 e or more.", "A Bader charge is not an oxidation state: in a salt it's usually smaller, and in an alloy it also counts how the atoms share the space.", "Our own script averages the atoms' charges, and gives any maximum of the density on a bond between two like atoms of a non-metal or metalloid to those atoms."], "caution": "Some of these results are doubtful; see the notes after them.", "structure": {"cell": {"a": 10.422, "b": 10.47, "c": 7.384, "beta": 134.68}, "sites": [["La", "4g", 0, 0.2517, 0], ["La", "4h", 0, 0.2573, 0.5], ["La", "4i", 0.2562, 0, 0.5029], ["La", "4i", 0.2625, 0, 0.02], ["O", "2a", 0, 0, 0], ["O", "4e", 0.25, 0.25, 0], ["N", "2b", 0, 0.5, 0], ["N", "2d", 0, 0.5, 0.5], ["N", "4f", 0.25, 0.25, 0.5]], "relaxed_in": "r²SCAN", "starting_structure": "a calculated one from the Alexandria database"}, "values": {"mean_charges_e": null}, "ground_state": {"method": "r²SCAN", "program": "our DFT code", "energy_above_hull_meV_per_atom": 48, "magnetic_order": "ferromagnetic", "kind_of_order_is_decided_in_this_method": false}, "notes_on_the_results": {"notes": ["A run for this analysis departs from the ground state's: a moment differs by 1.19 μB. So one of the two isn't converged, or they are in different states. For that reason its figures, which follow, don't count as the crystal's values.", "Bader charges, in e, as each element's mean: La +1.52, O −1.47 and N −1.85.", "The density has maxima away from the nuclei, whose 0.33 electrons per formula unit belong to no atom.", "Where an element's atoms differ, their charges by site are: La1 +1.69, La2 +1.46, La3 +1.50, La4 +1.43, N1 −1.86, N2 −1.81 and N3 −1.86.", "The atoms' regions have mean volumes, in Å³, of: La 22.1, O 14.2 and N 15.9.", "The remaining notes are on the crystal's structure and ground state.", "The magnetic order is undecided, since a rougher run with opposed spins, which are slight within the atomic spheres, ended near or below parallel spins and wasn't followed up. DFT often gives a metal weak moments that the real one lacks, so this one's may not be real."]}, "run_times": {"this_property": ["Our DFT code, r²SCAN single point with Bader charges, 2 runs (15 atoms, 300 k-points, spin-polarised): 84 s to 1.8 min each on 16 vCPUs (AMD EPYC)."]}}